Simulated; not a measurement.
{"fragment": "Rh", "formula": "Rh", "covered_by": "O*, 8 in the cell, or 7.5 a nm²", "face": "Rh(211)", "about": "Part of a network of reactions for the thermal atomic layer deposition of Rh on itself. The slab was cut from the crystal at rev-vdW-DF2's lattice (a = 3.811 Å), and is 8.4 Å thick, with its lowest 50% of atoms held. It has (111) terraces three atoms wide, between (100) steps. In rev-vdW-DF2's tests of this slab with Cl, CO and an adatom, a finer k-mesh than the energies' moved an energy of adsorption by up to 0.02 eV (1.3%), a wider cell (where the site was the same) by 0.006 eV (0.4%), and more held layers by 0.03 eV (1.7%), where the percentages are of those energies' mean size. The clean slab has no moment in rev-vdW-DF2, but r²SCAN+rVV10 has a magnetic state that is 2 meV an atom lower, which isn't used.", "method": "Plane-wave PAW DFT in our DFT code. rev-vdW-DF2 made the structures and vibrations, from starts that learned potentials proposed, and r²SCAN+rVV10, optB88-vdW and RPBE are single points on those structures. optB88-vdW is close kin to rev-vdW-DF2, so their agreement shows little. RPBE has no dispersion, so it binds large fragments too weakly, to the slab and to each other. A star marks what is adsorbed. Energies are electronic, with no zero-point energy unless they say so. PET-MAD ran with D3 dispersion. The slab is Rh72, with its lowest 36 atoms held, in a cell of 1.07 nm² by 22.5 Å, with a dipole correction. Its k-mesh is 2×2 shifted for structures and 3×3 for energies, which are extrapolated from a Gaussian smearing of 0.2 eV. Each energy had a search for lower electronic states. rev-vdW-DF2's also tested for a magnet, and the other methods have spin only where it found one. In a bond or a structure the slab's atoms are marked (s) and the layer's (l), and z is from the slab's highest atom under the layer alone. Atoms count as bonded within 1.22 times the sum of their covalent radii plus 0.1 Å, and hollows of different stacking aren't told apart. Wavenumbers are with the slab held still, so by the reduced mass the stretch of a bond to one of its atoms is too low, by up to about half where that atom is much the lighter. The layer is held still too, so the stretch of a heavy atom's bond to one of its light atoms can be several times too low. The layer's copies are spectators, and whatever the equation names is added to them. Every structure has that same count, which stay whole on the slab but are arranged anew, and its energy is taken against the layer alone, as its own search arranged it, which needn't be the lowest way. What is added can squeeze the spectators into the rest of a small cell, which can cost more than on a wide face at this coverage. Only a metal atom that is added, bare or in a complex, may bond to spectators, and not if one of its ligands is their like. Any other bond to one counts as another species, and so as another step. Whether such a layer would form, or last at a process's temperature, isn't tested here.", "the_layer_alone_in_rev-vdW-DF2": {"copies_by_their_bonds": {"O to 3 Rh": 8}}, "known_errors": ["Against 9 binding energies of H, O and small molecules on Ru, Rh and Ir, derived from measurements, the mean absolute error was 0.33 eV (29% of the mean size) in rev-vdW-DF2, 0.49 (43%) in r²SCAN+rVV10, 0.33 (29%) in optB88-vdW and 0.29 (25%) in RPBE. In rev-vdW-DF2, all of them were too strong. RPBE's error is mostly that of NH₃ and two alkanes, which it binds too weakly or not at all. In rev-vdW-DF2, 7 differences between them of over 0.2 eV (0.61 on average) were 25% off, and 100% had the right sign. So rev-vdW-DF2 missed our pass mark (0.2 eV and 25%, with differences under 50% off and 85% right in sign). Trends between faces are barely tested. No measured case had a halogen, a precursor or a large ligand, or was on Mo or a compound.", "That check is of clean faces. Among spectators only two values were checked, water's binding among O on Ru and CO's barrier to burning among O on Rh (with 0.44 of a layer, against the measured 0.5), and the mean absolute error was 0.18 eV (20% of the mean size) in rev-vdW-DF2, 0.33 (37%) in r²SCAN+rVV10, 0.18 (21%) in optB88-vdW and 0.27 (30%) in RPBE. These are too few for a pass.", "A lower arrangement may exist. A fragment that is no step's reactant has seldom had such a start.", "Of 161 random states and tops on covered faces, a search twice as long from another seed found one lower by over 0.1 eV for 29 (18%), by 1.12 eV at most, and only a higher one for 25. It found one for 1 of the 2 that had none.", "In 14 random cases with no spin in the narrower cells, VASP's r²SCAN+rVV10 gave the saddles' heights over their two ends within 0.008 eV of this program's on average (1.0% of their mean size), and 0.04 eV at worst."], "search": "The learned potential PET-MAD relaxed 68 starts, and then 48 changes to the lowest. Some were set aside, as one of the slab's atoms left its site (3 starts). Another learned potential relaxed the lowest again. DFT relaxed 5 of the proposed structures.", "reaction": "Rh(solid) → Rh*", "its_energy_eV": {"covered": {"rev-vdW-DF2": 0.62, "r²SCAN+rVV10": 0.66, "optB88-vdW": 0.64, "RPBE": 0.47, "range": "0.19 eV, 32% of their mean size (0.04 eV without RPBE)", "signs": "agree"}, "clean": {"rev-vdW-DF2": 0.4, "r²SCAN+rVV10": 0.39, "optB88-vdW": 0.38, "RPBE": 0.34}}, "rise_from_the_clean_face_eV": {"rev-vdW-DF2": 0.21, "r²SCAN+rVV10": 0.26, "optB88-vdW": 0.26, "RPBE": 0.14, "range": "0.12 eV, 55% of their mean size (0.05 eV without RPBE)", "signs": "agree"}, "in_rev-vdW-DF2": {"bonded": "Rh to 5 Rh; Rh to a spectator's O", "bonded_on_the_clean_face": "Rh to 5 Rh", "bonds_to_the_slab_Å": {"Rh1–Rh(s)": [2.56, 2.57, 2.57, 2.59, 2.61]}, "bader_charge_e": 0.34, "work_function_eV": {"the_layer_alone": 5.71, "with_it": 5.77}, "wavenumbers_cm-1": "115 158 236", "to_the_nearest_spectators_Å": ["Rh1–O(l) 1.95", "Rh1–O(l) 2.86", "Rh1–O(l) 3.57"], "structure_Å": "Rh1 0.00 0.00 0.49; Rh(s) -1.03 0.92 -1.70; Rh(s) 1.07 -0.82 -1.69; Rh(s) 1.34 1.72 -0.87; Rh(s) -0.41 -2.53 0.00; Rh(s) -2.42 -0.70 -0.02; O(l) -1.13 -1.31 1.40; O(l) 2.61 1.17 0.57; O(l) 2.50 -2.54 0.24"}, "run_times": ["a search for a fragment's layers with the learned potential PET-MAD (97 atoms): 5,657 s on 16 vCPUs (AMD EPYC).", "anneals by molecular dynamics, and relaxations with a learned potential, and not DFT (80 atoms): 47 s on one shared H100.", "relaxations with a learned potential, and not DFT, 2 runs (80 to 81 atoms): 1 to 2 s each on one shared H100.", "rev-vdW-DF2 relaxation of a slab in our DFT code, 10 runs (80 to 81 atoms): 91 to 346 s each on 16 vCPUs (AMD EPYC, Intel Xeon).", "rev-vdW-DF2 single point on a slab in our DFT code, with a search for lower electronic states, 4 runs (80 to 81 atoms): 35 to 777 s each on 16 vCPUs (AMD EPYC, Intel Xeon).", "a search for a fragment's poses with the learned potential PET-MAD (73 atoms): 68 s on 16 vCPUs (Intel Xeon).", "a search for a fragment's poses among spectators with the learned potential PET-MAD (81 atoms): 236 s on 16 vCPUs (AMD EPYC).", "r²SCAN+rVV10 single point on a slab in our DFT code, with a search for lower electronic states, 2 runs (80 to 81 atoms): 164 to 330 s each on 16 vCPUs (AMD EPYC, Intel Xeon).", "optB88-vdW single point on a slab in our DFT code, with a search for lower electronic states, 2 runs (80 to 81 atoms): 43 to 56 s each on 16 vCPUs (AMD EPYC).", "RPBE single point on a slab in our DFT code, with a search for lower electronic states, 2 runs (80 to 81 atoms): 41 to 87 s each on 16 vCPUs (AMD EPYC).", "rev-vdW-DF2 force constants of an adsorbate by finite differences in our DFT code (81 atoms): 193 s on 16 vCPUs (Intel Xeon)."]}